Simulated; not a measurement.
{"formula": "Cs2CuI8", "space_group": "P-1", "property": "refractive index and optical absorption", "method": {"name": "r²SCAN+rVV10 by independent particles, moved to HSE06's gap, without excitons, local fields, phonons or spin–orbit coupling", "program": "dft", "known_error": "We have no test on magnets, and in our tests on 54 other crystals with direct gaps over 1.2 eV, it missed the refractive index measured below the gap by 3% on average."}, "notes": ["Spin–orbit coupling, which is left out, may change the gap and this spectrum.", "HSE06 can hold up moments and open a false gap in a compound of more than divalent copper that is really a metal.", "The onsets share the error of HSE06's gap. In our tests on 44 magnetic insulators of 3d metals, HSE06 missed the measured gap, mostly an edge of absorption, by 0.7 eV on average, and was usually too wide.", "The remaining notes are on the crystal's structure and ground state.", "r²SCAN binds monovalent Cu in halides too weakly against divalent Cu and the metal, by 0.3 to 0.5 eV for each Cu atom in our tests against measurement. So it makes the real CuCl, CuBr and CuI unstable, and halides with less Cu too stable.", "Without a U, the gap in r²SCAN+rVV10 of a compound with moments on an open d shell can be several times too narrow.", "r²SCAN+rVV10 can choose the wrong magnetic order, or give one to a crystal that really has none."], "caution": "Some of these results are doubtful; see the notes after them.", "structure": {"cell": {"a": 7.739, "b": 6.501, "c": 10.308, "alpha": 96.03, "beta": 66.63, "gamma": 84.88}, "sites": [["Cs", "2i", 0.3186, 0.3118, 0.2651], ["Cu", "1a", 0, 0, 0], ["I", "2i", 0.1846, 0.8287, 0.5184], ["I", "2i", 0.2265, 0.5145, 0.6901], ["I", "2i", 0.2288, 0.8101, 0.0896], ["I", "2i", 0.2835, 0.198, 0.8648]], "relaxed_in": "r²SCAN+rVV10", "starting_structure": "a calculated one from the Alexandria database"}, "values": {"refractive_index_at_long_wavelengths": 2.66, "electronic_permittivity": 7.56, "refractive_index_at_589_nm": 2.42, "refractive_index_at_589_nm_by_polarisation": {"at 22° from a": 1.04, "at 47° from c": 1.86, "at 43° from b": 4.37}, "birefringence_at_long_wavelengths": 1.693, "birefringence_at_589_nm": 3.332, "abbe_number": null, "onset_of_direct_absorption_at_1_per_μm_eV": 1.27, "onset_above_band_gap_eV": 0.09, "onset_of_direct_absorption_at_10_per_μm_eV": 1.27, "direct_absorption_at_589_nm_per_μm": 9.8, "efficiency_of_an_ideal_solar_cell_0.5_μm_thick_by_direct_absorption_percent": 29.8}, "ground_state": {"method": "r²SCAN+rVV10", "program": "dft", "energy_above_hull_meV_per_atom": 37, "magnetic_order": "antiferromagnetic"}, "notes_on_the_results": {"notes": ["Every transition is moved up by 0.73 eV, which makes the least direct gap 1.27 eV, as in HSE06. The band gap in HSE06 is 1.18 eV, and without phonons nothing is absorbed between the two.", "The transition across r²SCAN+rVV10's least direct gap is weak: its Kane energy 2|p|²/m is 0.63 eV, as a mean over polarisations. The first transition at that point whose mean Kane energy is 1 eV or more lies 1.62 eV higher. But absorption is strong just above that gap, so the transition across the least direct gap doesn't describe the edge.", "Some polarisation reaches 1 per μm at 1.27 eV, and at 2.59 eV all of them do, a spread of 1.32 eV. The first polarisation lies at 6° from a and the last at 46° from c, 77° apart.", "Up to 8 eV, the mean ε₂, smoothed by 0.1 eV, has peaks of 8.3 at 1.3 eV, 9.0 at 2.8 eV, 7.9 at 3.4 eV and 5.4 at 7.5 eV.", "Light of 589 nm lies above the direct gap, so the index there is the real part of a complex one, which we haven't tested and which can change fast with the wavelength. The mean index rises by 0.3758 from 656 to 486 nm, for an Abbe number of 3.8, which doesn't count, since the crystal absorbs at or near those wavelengths.", "The mean indices, the absorption, its onsets and the efficiency are from n and k averaged over the three principal polarisations, whose permittivities are the eigenvalues of the complex tensor. The electronic permittivity is the mean of those eigenvalues in the static limit, and so needn't be the mean index squared. At 589 nm the three polarisations have indices of 1.04, 1.86 and 4.37, and coefficients 4πk/λ of 15, 0.68 and 14 per μm. The onsets that are given for single polarisations are for linear ones, which needn't be these. Where the polarisations differ much, a real film or powder can be far from their mean, depending on its grains' size and orientation.", "Sunlight (AM1.5G) offers 40.9 mA/cm² above the band gap of 1.18 eV, of which a film 500 nm thick on a mirror, with no reflection at its front, absorbs 36.6 by direct transitions. With only the radiative loss of a perfect absorber with that gap, a film's efficiency would be 29.8%. That is as uncertain as the absorption near the edge.", "The shift exceeds the gap that it corrects, so the strength of the absorption near the edge is uncertain. Where that absorption is strong, the index is uncertain too, even at long wavelengths. In a magnet one shift for all transitions is crude, and those within an ion's own shell, which colour many such crystals, are missing. Local fields, which are strong in a molecule or a molecular ion, would lower the index most along its bonds, and can halve the birefringence. If p, d or f levels of I form a band edge, spin–orbit coupling mixes them, which can brighten a weak or forbidden transition, though not one that parity forbids, and can shrink the spread between polarisations.", "The remaining notes are on the crystal's structure and ground state.", "The crystal's relaxation moved far from the starting structure."]}, "run_times": {"this_property": ["HSE06 single point with band energies (22 atoms, 6 k-points, bands at 10 k-points, spin-polarised): 2.5 min on 32 vCPUs (Intel Xeon).", "r²SCAN+rVV10 single point with independent-particle optics (22 atoms, 60 k-points, 30-point k-mesh for the optics, 327 bands, k·p interpolation between the k-points, spin-polarised): 4.8 min on 16 vCPUs (Intel Xeon).", "r²SCAN+rVV10 single point with independent-particle optics (22 atoms, 60 k-points, 1 k-point for the optics, 40 empty bands, spin-polarised): 5.3 min on 16 vCPUs (Intel Xeon).", "Together these used 4.0 vCPU-hours."]}}